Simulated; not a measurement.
{"formula": "In2Se2S", "space_group": "I4_1md", "property": "piezoelectric response", "method": {"name": "r²SCAN+rVV10, from the Berry phases and stresses of strained cells, the Born charges and the vibrations at Γ, at 0 K, with the response to a field in r²SCAN", "program": "dft", "known_error": "In our tests of r²SCAN on three crystals like wurtzite, d₃₃ was 2 to 20% from the measured one, and a soft crystal's coefficients, or those whose electrons' and atoms' parts largely cancel, can be much further off."}, "notes": ["The coefficients are the independent ones of one domain, in Voigt's notation, with x along a and y in the plane of a and b. e is for a held strain, and d for a free crystal.", "The remaining notes are on the crystal's structure and ground state.", "The gap in r²SCAN+rVV10 is typically 20 to 30% too narrow, by our tests."], "caution": "Some of these results are doubtful; see the notes after them.", "structure": {"cell": {"a": 7.421, "c": 11.952}, "sites": [["In", "8b", 0, 0.2388, 0], ["Se", "8b", 0, 0.24, 0.2171], ["S", "4a", 0, 0, 0.6297]], "relaxed_in": "r²SCAN+rVV10", "starting_structure": "a calculated one from the Alexandria database"}, "values": {"largest_longitudinal_e_C_per_m2": 0.16, "largest_longitudinal_d_pC_per_N": 5.3, "largest_shear_d_pC_per_N": 12.2, "size_of_hydrostatic_d_pC_per_N": 2.4, "largest_longitudinal_g_mV_m_per_N": 73.1, "largest_thickness_coupling_k2_percent": 1.1, "largest_shear_thickness_coupling_k2_percent": 2.3, "largest_clamped_film_e31f_C_per_m2": 0.19, "largest_harvesting_figure_GPa": 0.5, "e_C_per_m2": {"e15": -0.14, "e31": -0.16, "e33": 0.09}, "d_pC_per_N": {"d15": -12.2, "d31": -3.3, "d33": 4.3}, "elastic_constants_GPa": {"C11": 49.4, "C12": 10.1, "C13": 7.8, "C33": 33.0, "C44": 11.8, "C66": 0.7}}, "ground_state": {"method": "r²SCAN+rVV10", "program": "dft", "energy_above_hull_meV_per_atom": 86, "magnetic_order": "none"}, "notes_on_the_results": {"notes": ["The longitudinal e is largest in size along any direction 58° from c, at −0.16 C/m². Of that, +0.14 comes from the electrons with the atoms held, and −0.30 from the atoms' shifts, to which the vibration at 342 cm⁻¹ (84% S and 15% In, by kinetic energy) gives −0.17.", "A plate's most nearly longitudinal thickness vibration has a coupling k² of up to 1.1%, with the plate's normal along (x, y, z) = (0.60, 0.60, 0.53). Along it, the static permittivity with the cell held is 8.0, and the stiffness against stretching is 31 GPa. A shear thickness vibration's k² is up to 2.3%, with the normal along any direction normal to c. Its motion is along (x, y, z) = (0.00, 0.00, 1.00) if the normal lies along x, with an e of 0.14 C/m² in size and a stiffness at zero field of 11.8 GPa. The static permittivity along that normal is 8.4.", "In a film that its substrate holds in the plane, the transverse coefficient e₃₁,f, which is the charge on its faces for a stretch in the plane, is up to 0.19 C/m² in size, with the film's normal along c. With that normal, e₃₁,f is −0.19 C/m² for any stretch in the plane. Of the −0.19, +0.32 comes from the electrons with the atoms held, and −0.51 from the atoms' shifts, to which the vibration at 200 cm⁻¹ (73% Se and 18% In, by kinetic energy) gives −0.29. The harvesting figure e₃₁,f²/ε is up to 0.5 GPa, with the normal along c, where the film's relative permittivity is 7.1.", "In size, the largest longitudinal d is 5.3 pC/N, along any direction 59° from c. The largest voltage coefficient g of a plate with electrodes on its faces, which is d over the free crystal's permittivity, both along its normal, is 73.1 mV m/N, along any direction 58° from c. The largest shear coefficient of any cut is 12.2 pC/N in size, with the field along any direction normal to c, and the shear in a plane that contains the field. The hydrostatic coefficient, which is the polarisation that an equal pressure on all sides gives, is 2.4 pC/N in size. For a field along the polar axis, in whichever sense gives the larger result, the least of the three principal strain coefficients is −3.3 pC/N.", "The stiffness against its softest strain is too small, or too uncertain, to tell whether the structure is mechanically stable."]}, "run_times": {"this_property": ["r²SCAN+rVV10 finite-difference Γ-point phonons with their ground state (10 atoms, 75 k-points): 1.7 min on 16 vCPUs (Intel Xeon).", "r²SCAN DFPT permittivity and Born charges with their ground state (10 atoms, 75 k-points, 75-point k-mesh for the density and further k-points of its own for the field's response): 24 s on 16 vCPUs (AMD EPYC).", "r²SCAN+rVV10 single point with Berry-phase polarisation, 3 runs (10 atoms, 5×5×5 k-mesh): 68 to 81 s each on 4 vCPUs (AMD EPYC), summing to 3.7 min.", "r²SCAN+rVV10 single point with Berry-phase polarisation, 2 runs (10 atoms, 5×5×5 k-mesh): 44 to 52 s each on 16 vCPUs (AMD EPYC).", "Together these used 74 vCPU-minutes."]}}